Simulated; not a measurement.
{"formula": "Hf2MnPt9", "space_group": "P4/mmm", "property": "orbital make-up of the electronic states", "method": {"name": "r²SCAN, with Löwdin's projections of the states", "program": "our DFT code", "known_error": "In our tests on 61 crystals, our DFT code and VASP agreed within 0.05 eV on a centre and 1 point on a share nine times in ten, but another choice of orbitals often changes a share by 10 to 60% of itself, and typically moves a centre by 0.1 eV, or by 0.3 for an early metal's d and 0.7 for a metal's p."}, "notes": ["Our DFT code projects the states on free atoms' orbitals, made orthogonal by Löwdin's method, and our own script averages over energy, so counts and shares are approximate.", "A shell's centre is the mean energy of the middle 80% of its filled states, over all its element's atoms, and its marks are the means around their 10% and 90% points. Its count includes its share of the bonds, so a formally empty shell has one too.", "Energies are from the Fermi level, and states are counted down to −12 eV, or −17 for Hf 5d. A shell may have gaps between its marks, so its centre is a mean and needn't be a level. Weight in a distant band can pull a mark far out, and the centre too.", "Densities of states are of both spins, and are converged to about 5%, except beside narrow peaks and in dips. Those at the Fermi level are averaged over about 0.1 eV, so beside a steep edge they take in its tail.", "The rest of the states lies in shells that aren't named, such as most elements' outer s, or in no orbital, as between the atoms. Most metals' empty p shells aren't projected on, so their neighbours' counts and shares take in part of that weight.", "These states are calculated without spin–orbit coupling, which would split Hf 5d and Pt 5d.", "The remaining notes are on the crystal's structure and ground state.", "r²SCAN can give a metal moments that are too large, or that the real one lacks, and can choose the wrong order."], "caution": "The crystal's structure or ground state is in some doubt; see the notes after the results.", "values": {"filled_shells": {"Hf 5d": {"electrons_per_atom": 2.9, "centre_eV": -3.89, "lower_mark_eV": -6.5, "upper_mark_eV": -1.1}, "Mn 3d": {"electrons_per_atom": 5.4, "centre_eV": -2.89, "lower_mark_eV": -5.1, "upper_mark_eV": -1.1}, "Pt 5d": {"electrons_per_atom": 9.0, "centre_eV": -3.57, "lower_mark_eV": -5.9, "upper_mark_eV": -1.1}}, "states_at_the_fermi_level_per_eV_per_atom": 0.53, "mean_states_per_eV_per_atom_in_ranges_from_the_fermi_level": {"−1.5 to 0 eV": 0.81, "−0.3 to 0 eV": 0.67, "0 to 0.3 eV": 0.38, "0 to 1.5 eV": 0.17}, "shares_at_the_fermi_level_percent": {"Pt 5d": 81, "Hf 5d": 6, "Mn 3d": 3, "the rest": 10}, "states_at_the_fermi_level_per_eV_per_atom_of_its_element": {"Hf 5d": 0.18, "Mn 3d": 0.19, "Pt 5d": 0.58}}, "structure": {"cell": {"a": 3.984, "c": 11.896}, "sites": [["Hf", "2g", 0, 0, 0.3277], ["Mn", "1a", 0, 0, 0], ["Pt", "1c", 0.5, 0.5, 0], ["Pt", "2e", 0, 0.5, 0.5], ["Pt", "2h", 0.5, 0.5, 0.3323], ["Pt", "4i", 0, 0.5, 0.1643]], "relaxed_in": "r²SCAN", "starting_structure": "a calculated one from the Alexandria database"}, "ground_state": {"method": "r²SCAN", "program": "our DFT code", "energy_above_hull_meV_per_atom": 0, "magnetic_order": "antiferromagnetic", "kind_of_order_is_decided_in_this_method": false}, "notes_on_the_results": {"notes": ["Within 1.5 eV of the Fermi level the density of states, per eV and atom and averaged over about 0.1 eV, is highest (1.13) at −1.35 eV. Within 1.5 eV of the Fermi level it is lowest (0.045) at +0.70 eV.", "The remaining notes are on the crystal's structure and ground state.", "The magnetic order is undecided, since the lowest states are too close to rank with confidence."]}, "run_times": {"this_property": ["Our DFT code, r²SCAN single point with density of states (24 atoms, 243 k-points, 867-point k-mesh for the density of states, spin-polarised): 1.7 min on 16 vCPUs (AMD EPYC)."]}}